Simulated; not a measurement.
{"formula": "Li3TaO4", "space_group": "C2/c", "property": "point defect", "of": {"defect": "Ta on Li's site", "site": ["Li", "8f", 0.0413, 0.1023, 0.1251]}, "method": {"name": "HSE06 supercell at one k-point, with the atoms held where r²SCAN left them after a search in PBEsol, and corrected for its size", "program": "VASP 6.6.1, with our DFT code for the band gap and the permittivities, and pydefect 0.10.1 for the correction", "known_error": "This sort of defect wasn't checked systematically, but donors' levels deeper than 0.1 eV were 0.3 eV from measured ones on average, and anion vacancies' 0.5 eV."}, "notes": ["Only the nearest neighbours are listed, so longer bonds may be left out.", "The remaining notes are on the crystal's structure and ground state.", "In a wide-gap oxide of Ti, V, Nb, Ta, Mo or W, the gap in r²SCAN is typically 0 to 15% below the measured edge of absorption, by our tests."], "caution": "Some of these results are doubtful; see the notes after them.", "values": {"host_band_gap_eV": 6.21, "stable_charges": [4, 2, 1, 0, -1, -3, -4], "transition_levels": [{"charges": "+4/+2", "above_valence_band_eV": 3.93, "below_conduction_band_eV": 2.28}, {"charges": "+2/+1", "above_valence_band_eV": 4.44, "below_conduction_band_eV": 1.77}, {"charges": "+1/0", "above_valence_band_eV": 4.64, "below_conduction_band_eV": 1.57}, {"charges": "0/-1", "above_valence_band_eV": 5.13, "below_conduction_band_eV": 1.08}, {"charges": "-1/-3", "above_valence_band_eV": 5.57, "below_conduction_band_eV": 0.64}, {"charges": "-3/-4", "above_valence_band_eV": 6.01, "below_conduction_band_eV": 0.2}]}, "structure": {"cell": {"a": 8.478, "b": 8.494, "c": 9.28, "beta": 117.06}, "sites": [["Li", "8f", 0.0413, 0.1023, 0.1251], ["Li", "8f", 0.1809, 0.3767, 0.3637], ["Li", "8f", 0.1869, 0.1186, 0.8862], ["Ta", "8f", 0.0796, 0.3583, 0.6248], ["O", "8f", 0.0578, 0.3904, 0.1126], ["O", "8f", 0.0606, 0.1372, 0.6179], ["O", "8f", 0.1657, 0.3762, 0.8625], ["O", "8f", 0.1956, 0.1249, 0.3678]], "relaxed_in": "r²SCAN", "starting_structure": "a measured one from the Crystallography Open Database"}, "ground_state": {"method": "r²SCAN", "program": "our DFT code", "energy_above_hull_meV_per_atom": 0, "magnetic_order": "none"}, "notes_on_the_results": {"notes": ["Charges from +4 to −4 were calculated, in a supercell of 128 atoms whose images lie 9.3 Å apart. There, at one mean-value k-point, away from Γ, VASP relaxed 35 defect structures with PBEsol, and then, with r²SCAN, the best at each charge that the defect held. A relaxation stops, often at its first step in the second functional, once it is predicted to gain under 4 meV more in the first or 8 meV in the second, and that gain is counted. One that runs out of steps may have up to 50 meV left. The size correction (after Kumagai and Oba) uses a static permittivity of 14 to 21 by axis. Of three sites it is on the one that is lowest at a charge of +4, by 0.45 and 0.56 eV in PBEsol. Its other charges were started only there, and on another site its levels may differ.", "VASP then ran HSE06 on nine of the defect's structures and on the perfect cell, with the atoms held. Those are the states that were stable in r²SCAN or might become so, and the hybrid hasn't tested any other charge. The valence-band top is the perfect cell's highest level, moved by r²SCAN's step from its k-point to the true top, and the gap of 6.2 eV is HSE06's by our DFT code. These values leave out spin–orbit coupling, which narrows the ground state's gap by 0.05 eV.", "As the Fermi level rises through the gap, the defect's charge goes from +4 to +2, then +1, then 0, then −1, then −3, then −4. (+4/+2) lies 3.93 eV above the valence-band top and 2.28 eV below the conduction-band bottom. It takes more than one electron at once (negative U), and there the charge +3 lies 0.10 eV higher. (+2/+1) lies 4.44 eV above the valence-band top and 1.77 eV below the conduction-band bottom. (+1/0) lies 4.64 eV above the valence-band top and 1.57 eV below the conduction-band bottom. (0/−1) lies 5.13 eV above the valence-band top and 1.08 eV below the conduction-band bottom. (−1/−3) lies 5.57 eV above the valence-band top and 0.64 eV below the conduction-band bottom. It takes more than one electron at once (negative U), and there the charge −2 lies 0.11 eV higher. (−3/−4) lies 6.01 eV above the valence-band top and 0.20 eV below the conduction-band bottom.", "Counting from the valence-band top, the study from r²SCAN's energies, in the same gap, has (+4/+2) at 3.95 eV; (+2/+1) at 4.43 eV; (+1/0) at 4.61 eV; (0/−1) at 5.05 eV; (−1/−2) at 5.54 eV; (−2/−3) at 5.67 eV; (−3/−4) at 5.85 eV.", "At a charge of +4, it has 6 O at 1.96 to 2.08 Å, where Li had 6 O at 2.04 to 2.46 Å. At a charge of +2, it has 6 O at 1.99 to 2.16 Å, where Li had 6 O at 2.04 to 2.46 Å, and lies 0.3 Å off the site. At a charge of +1, with one unpaired electron and 68% of the atoms' spin on one Ta, it has 6 O at 2.02 to 2.22 Å, where Li had 6 O at 2.04 to 2.46 Å, and lies 0.3 Å off the site. At a charge of 0, it has 6 O at 2.09 to 2.18 Å, where Li had 6 O at 2.04 to 2.46 Å, and lies 0.4 Å off the site. At a charge of −1, with one unpaired electron and 64% of the atoms' spin on one Ta, it has 6 O at 2.14 to 2.19 Å, where Li had 6 O at 2.04 to 2.46 Å, and lies 0.4 Å off the site.", "Where Ta has a partly filled d or f shell, its levels are less sure, since its structures and spins are r²SCAN's, and a hybrid too can misplace such a shell. That near the conduction-band bottom, and at so high a charge, (−3/−4) may not lie in the gap at all, given the error of the correction for the cell's size.", "The charge +1 is stable by only 0.10 eV, which is within this method's error, so it may not be stable at all. In the study in r²SCAN, the last electron at a charge of −3 and −4 is bound hardly more deeply, if at all, than one that traps itself in the perfect crystal, which gains 1.01 eV with its self-interaction avoided. So it may belong or pass to the host, and those charges may not be stable. In such a compound of Ta, HSE06's gap may be too wide as well as too narrow, and the levels' depths err with it."]}, "run_times": {"this_property": ["Our DFT code, r²SCAN single point (32 atoms, 32 k-points): 11 s on 4 vCPUs (AMD EPYC).", "Our DFT code, HSE06 single point with band energies (32 atoms, 18 k-points, bands at 3 k-points): 64 s on 16 vCPUs (AMD EPYC).", "Our DFT code, r²SCAN single point with band energies (32 atoms, 72 k-points, bands at 4 k-points): 7 s on 16 vCPUs (AMD EPYC).", "Our DFT code, r²SCAN DFPT Γ-point phonons, permittivity and Born charges with their ground state (32 atoms, 32 k-points, further k-points of its own for the field's response): 52 s on 16 vCPUs (AMD EPYC).", "pydefect, finite-size charge corrections, 45 runs: 2 to 6 s each on 4 vCPUs, summing to 2.4 min.", "Its runs, timed or not, include those on the perfect crystal, and the semilocal search for the defect's structures."]}}